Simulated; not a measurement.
{"formula": "YSc(AsO4)2", "space_group": "I-4m2", "property": "Raman spectrum", "method": {"name": "harmonic modes at Γ, from force constants, Born charges and Raman tensors by perturbation theory in r²SCAN, with Placzek's formula for a powder's areas at 532 nm and 300 K, off resonance", "program": "The DFT code, with our own scripts for the modes, their symmetries and their areas", "known_error": "In our tests on 40 insulators, half of 110 measured Raman lines were met within 1.4%, and nine in ten within 7%; the line of largest area was the one that is measured strongest in 8 of 10 crystals (whose spectra we took from memory), and no efficiency was set against a measured one."}, "notes": ["Strongest means of largest area. Widths aren't calculated, and a narrow line may stand taller.", "Only a few kinds of bond are examined in naming a mode's motion, so it may also stretch others.", "Stability away from Γ wasn't calculated.", "The remaining notes are on the crystal's structure and ground state.", "The gap in r²SCAN is typically 20 to 30% too narrow, by our tests."], "caution": "Some of these results are doubtful; see the notes after them.", "values": {"lines_allowed_by_symmetry": 22, "strongest_line_cm-1": 916, "strongest_line_percent_of_area": 25, "strongest_line_efficiency_1e-9_per_cm_per_sr": 130, "total_efficiency_1e-9_per_cm_per_sr": 510, "lines": [{"frequency_cm-1": 135, "symmetry": "E", "area_percent_of_strongest": "<1", "kinetic_energy_and_motion": "As 47%, O 43%; shifts AsO₄ groups"}, {"frequency_cm-1": 166, "symmetry": "E", "area_percent_of_strongest": 39, "kinetic_energy_and_motion": "O 64%, Y 19%; turns AsO₄ groups"}, {"frequency_cm-1": 183, "symmetry": "B2", "area_percent_of_strongest": 10, "kinetic_energy_and_motion": "Sc 37%, Y 36%, As 21%"}, {"frequency_cm-1": 220, "symmetry": "B1", "area_percent_of_strongest": 8, "kinetic_energy_and_motion": "O 100%; bends AsO₄ groups"}, {"frequency_cm-1": 222, "symmetry": "E", "area_percent_of_strongest": 7, "kinetic_energy_and_motion": "Sc 58%, O 16%; stretches Sc–O"}, {"frequency_cm-1": 232, "symmetry": "B2", "area_percent_of_strongest": 3, "kinetic_energy_and_motion": "Sc 41%, O 38%, As 20%; stretches Sc–O"}, {"frequency_cm-1": 269, "symmetry": "E", "area_percent_of_strongest": 38, "kinetic_energy_and_motion": "O 38%, Y 30%, As 17%"}, {"frequency_cm-1": 290, "symmetry": "B2", "area_percent_of_strongest": "<1", "kinetic_energy_and_motion": "Y 40%, O 29%, As 28%; stretches Y–O"}, {"frequency_cm-1": 311, "symmetry": "E", "area_percent_of_strongest": "<1", "kinetic_energy_and_motion": "O 73%, As 21%"}, {"frequency_cm-1": 321, "symmetry": "E", "area_percent_of_strongest": 2, "kinetic_energy_and_motion": "O 88%; bends AsO₄ groups"}, {"frequency_cm-1": 345, "symmetry": "B1", "area_percent_of_strongest": "<1", "kinetic_energy_and_motion": "O 100%; bends AsO₄ groups"}, {"frequency_cm-1": 393, "symmetry": "A1", "area_percent_of_strongest": 69, "kinetic_energy_and_motion": "O 100%; bends AsO₄ groups"}, {"frequency_cm-1": 435, "symmetry": "E", "area_percent_of_strongest": 7, "kinetic_energy_and_motion": "O 83%; bends AsO₄ groups"}, {"frequency_cm-1": 451, "symmetry": "B2", "area_percent_of_strongest": "<1", "kinetic_energy_and_motion": "O 58%, As 36%; bends AsO₄ groups"}, {"frequency_cm-1": 490, "symmetry": "A1", "area_percent_of_strongest": "<1", "kinetic_energy_and_motion": "O 100%; bends AsO₄ groups"}, {"frequency_cm-1": 516, "symmetry": "B2", "area_percent_of_strongest": "<1", "kinetic_energy_and_motion": "O 72%, As 24%; bends AsO₄ groups"}, {"frequency_cm-1": 775, "symmetry": "E", "area_percent_of_strongest": 17, "kinetic_energy_and_motion": "O 81%, As 19%; stretches As–O antisymmetrically"}, {"frequency_cm-1": 826, "symmetry": "B2", "area_percent_of_strongest": 13, "kinetic_energy_and_motion": "O 81%, As 19%; stretches As–O antisymmetrically"}, {"frequency_cm-1": 837, "symmetry": "E", "area_percent_of_strongest": 24, "kinetic_energy_and_motion": "O 84%, As 16%; stretches As–O antisymmetrically"}, {"frequency_cm-1": 857, "symmetry": "A1", "area_percent_of_strongest": 54, "kinetic_energy_and_motion": "O 100%; stretches As–O symmetrically"}, {"frequency_cm-1": 910, "symmetry": "B2", "area_percent_of_strongest": 5, "kinetic_energy_and_motion": "O 84%, As 16%; stretches As–O antisymmetrically"}, {"frequency_cm-1": 916, "symmetry": "A1", "area_percent_of_strongest": 100, "kinetic_energy_and_motion": "O 100%; stretches As–O symmetrically"}], "optical_modes_by_where_symmetry_allows_them": {"Raman": "4A1 + 2B1", "Raman and infrared": "7B2 + 9E", "neither Raman nor infrared": "2A2"}, "mean_electronic_permittivity": 3.59}, "structure": {"cell": {"a": 6.917, "c": 6.192}, "sites": [["Y", "2a", 0, 0, 0], ["Sc", "2c", 0, 0.5, 0.25], ["As", "2b", 0, 0, 0.5], ["As", "2d", 0, 0.5, 0.75], ["O", "8i", 0.1878, 0, 0.6749], ["O", "8i", 0.3205, 0, 0.0669]], "relaxed_in": "r²SCAN", "starting_structure": "a calculated one from the Alexandria database"}, "ground_state": {"method": "r²SCAN", "program": "dft", "energy_above_hull_meV_per_atom": 19, "magnetic_order": "none"}, "notes_on_the_results": {"notes": ["The line at 393 cm⁻¹ is 69% as strong as the strongest, so the calculation's error could make them change places.", "In the vibration at 916 cm⁻¹, with the largest move of an atom taken as 0.1 Å, the first-order changes of length include +0.02 to +0.10 Å for As–O (1.68 to 1.69 Å long) and −0.09 to −0.01 Å for Y–O (2.26 to 2.40 Å long, and changing most at 2.26).", "For the three strongest lines, the sites with at least 15% of the kinetic energy are: O2 (98%) in the A1 line at 916 cm⁻¹; O2 (54%) and O1 (46%) in the A1 line at 393 cm⁻¹; O1 (97%) in the A1 line at 857 cm⁻¹. An element's sites are numbered in the structure's order.", "Polar modes are given at their transverse frequencies, with only the Raman area that is scattered within about 15 cm⁻¹ of those. Their longitudinal and oblique waves scatter at other frequencies, up to 956 cm⁻¹, and are left out of the lines, the total and the shares."]}, "run_times": {"this_property": ["r²SCAN DFPT Γ-point phonons, permittivity and Born charges with their ground state (12 atoms, 4×4×4 k-mesh, further k-points of its own for the field's response): 18 s on 16 vCPUs (AMD EPYC).", "r²SCAN DFPT Raman tensors and χ⁽²⁾ with their ground state (12 atoms, 3×3×3 k-mesh, 4×4×4 k-mesh for the density and further k-points of its own for the field's response): 47 s on 16 vCPUs (Intel Xeon).", "Together these used 17 vCPU-minutes."]}}